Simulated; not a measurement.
{"formula": "RaNi2F6", "space_group": "P-31m", "property": "magnetic ordering temperature, exchange couplings and magnons", "method": {"name": "r²SCAN+U (U = 2.4 eV on Ni) fit to collinear orders' energies, with a classical Monte Carlo", "program": "The DFT code and UppASD 6.0.2", "known_error": "On oxides and fluorides with a U it was mostly too low, and came within a quarter of the measured ordering temperature for 7 of 9 in our first test but only 1 of 11 in a second, where it gave 0.1 to 2 times the measured one, and it was far too high for a ferromagnetic iodide."}, "notes": ["These values belong to the calculated collinear order, which may well not be the real one, and another order would have others.", "The couplings are from the energies of collinear orders, with the relaxed crystal held. 12 runs were made, in cells of up to 18 atoms. The k-meshes have 36 to 81 points.", "The Curie–Weiss temperature is much rougher than an ordering temperature, and can have the wrong sign where couplings compete.", "With the same couplings, quantum spins S would have mean-field and Curie–Weiss temperatures (S + 1)/S times as large as these classical ones.", "With a U the couplings and magnons may still be too strong. Classical spins order too low, which can hide that in the temperature.", "The values leave out spin–orbit coupling.", "The remaining notes are on the crystal's structure and ground state.", "Nearly all the compounds of Ra from which the hull is built are copies of like elements' compounds, so a missing competing phase is likelier than usual.", "In our tests on five chlorides and bromides, the gap in r²SCAN with a U was up to 1.5 eV too narrow. We have tested no fluoride, whose gap may be several eV too narrow.", "r²SCAN+U can choose the wrong magnetic order, or give one to a crystal that really has none."], "caution": "Some of these results are doubtful; see the notes after them.", "structure": {"cell": {"a": 5.337, "c": 5.768}, "sites": [["Ra", "1a", 0, 0, 0], ["Ni", "2d", "1/3", "2/3", 0.5], ["F", "6k", 0.3797, 0, 0.3044]], "relaxed_in": "r²SCAN+U (U = 2.4 eV on Ni)", "starting_structure": "a guess, made by putting other elements into another crystal's structure, with its cell estimated from like compounds, by learned potentials and a fit to DFT's volumes"}, "values": {"neel_temperature_K": null}, "ground_state": {"method": "r²SCAN+U", "program": "dft", "energy_above_hull_meV_per_atom": 35, "magnetic_order": "antiferromagnetic", "kind_of_order_is_decided_in_this_method": false}, "notes_on_the_results": {"notes": ["The fit is too poor for any of the figures below to be given as a value. Such a misfit comes from couplings of more than two spins, from orbitals that are filled differently in different orders, or from longer couplings than could be fitted.", "They are fitted to E = −Σ J e·e over pairs of unit vectors, so a positive J favours parallel spins. There are 5 couplings, out to 6.5 Å, which take in those of longer bonds. Of the couplings, 3 are too small to tell from none, and taken as none. The fit misses the energies by 0.02 meV per spin, where those energies span 0.22 meV per spin. The spins are Ni 2.0 μB, by the orders' net moments.", "The chief couplings in meV, each with the first atom's number of such neighbours and how their spins lie: Ni–Ni −0.05 (3 at 3.08 Å, opposed), −0.02 (6 at 5.34 Å, parallel).", "All of one atom's couplings add up to: Ni +0.02 meV. In such a sum each counts as positive where it favours this order. In the model, parallel spins lie 0.15 meV per spin above this order, with the structure held.", "Cooled in UppASD, the model ends in a spiral or canted state, 0.04 meV per spin below this order. That gain is 82.6% of the cooled state's energy. In that state the Ni–Ni pairs at 3.08 Å that are opposed in this order have a mean cosine of −0.39, and the Ni–Ni pairs at 5.34 Å that are parallel in this order have a mean cosine of −0.27. The gain is under twice what the fit misses its own energies by, so it doesn't show which state is really lower.", "In a classical Monte Carlo (UppASD) the cooled state orders at 0.03 K, against 0.36 K in mean field. That state isn't the collinear order that was calculated. In two directions or three the order has next to no stiffness against a slow twist, since its couplings are weak there, or cancel. The Monte Carlo's figure then rests on what little holds the order together, and on the shape of the sample that was simulated, so it isn't given as a value. Whether and where the real crystal orders would also depend on quantum fluctuations and on the anisotropy, which is left out. The Curie–Weiss temperature is −1.1 K for these classical spins.", "The remaining notes are on the crystal's structure and ground state.", "The magnetic order is undecided, since the lowest states are too close to rank with confidence.", "The gap depends on the order: in r²SCAN+U and on the same k-points, another state, with a net moment of 4.0 μB per formula unit, has a gap that is 0.28 eV narrower."]}, "run_times": {"this_property": ["r²SCAN+U single point, 12 runs (spin-polarised): from 29 s (9 atoms, 81 k-points) to 2.6 min (18 atoms, 36 k-points) on 4 vCPUs (Intel Xeon), summing to 15 min.", "UppASD, classical Heisenberg Monte Carlo temperature scan with the model's ground state (2 spins and 9 couplings per cell, supercells of some thousands of spins): 72 s on 16 vCPUs (AMD EPYC).", "Together these used 78 vCPU-minutes."]}}